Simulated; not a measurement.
{"formula": "Ag(O2)F", "space_group": "Cmcm", "property": "band gap", "method": {"name": "HSE06, without phonons or spin–orbit coupling", "program": "dft", "known_error": "We have no test on such magnets, and in our tests on 44 magnetic insulators of 3d metals HSE06 missed the measured gap by 0.7 eV on average."}, "notes": ["Whether the gap is direct is judged in the zone of the magnetic cell, which is twice as large as the crystal's primitive cell and folds its bands.", "The remaining notes are on the crystal's structure and ground state.", "r²SCAN+rVV10 can choose the wrong magnetic order, or give one to a crystal that really has none."], "caution": "The crystal's structure or ground state is in some doubt; see the notes after the results.", "structure": {"cell": {"a": 4.219, "b": 11.261, "c": 4.365}, "sites": [["Ag", "4c", 0, 0.166, 0.25], ["O", "8g", 0.1441, 0.4435, 0.25], ["F", "4c", 0, 0.7129, 0.25]], "relaxed_in": "r²SCAN+rVV10", "starting_structure": "a calculated one from the Materials Project"}, "values": {"band_gap_eV": 2.31, "gap_type": "indirect", "least_direct_gap_eV": 2.37, "sizes_of_the_largest_moments_within_atomic_spheres_μB": {"O": 0.53}}, "ground_state": {"method": "r²SCAN+rVV10", "program": "dft", "energy_above_hull_meV_per_atom": 70, "band_gap_eV": 0.99, "magnetic_order": "antiferromagnetic"}, "notes_on_the_results": {"notes": ["The remaining notes are on the crystal's structure and ground state.", "The crystal's relaxation moved far from the starting structure.", "The crystal's relaxation began in space group C2/m with 8 atoms in the primitive cell, and ended within 0.03 Å of the higher symmetry of space group Cmcm."]}, "run_times": {"this_property": ["HSE06 single point with band energies (16 atoms, 45 k-points, bands at 14 k-points, spin-polarised): 40 s on 16 vCPUs (AMD EPYC)."]}}